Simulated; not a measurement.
{"formula": "RbTlZn2Br6", "space_group": "C2/c", "property": "Bader charges", "method": {"name": "r²SCAN+rVV10, with Bader's analysis of the density", "program": "our DFT code", "known_error": "In our tests on over 100 crystals, our DFT code's and VASP's mean charges of an element differed by 0.01 e in the median, and by about 0.3 e at most, in perchlorates, where our DFT code's match a calculation with all the electrons."}, "notes": ["Sites are numbered by element in the order of the structure's list, and are given only where an element's atoms differ by 0.05 e or more.", "A Bader charge is not an oxidation state: in a salt it's usually smaller, and in an alloy it also counts how the atoms share the space.", "Our own script averages the atoms' charges, and gives any maximum of the density on a bond between two like atoms of a non-metal or metalloid to those atoms.", "The values leave out spin–orbit coupling.", "The remaining notes are on the crystal's structure and ground state.", "Without spin–orbit coupling, the gap in r²SCAN+rVV10 of a halide of Tl or Pb is typically about 10% too narrow.", "With spin–orbit coupling a gap in r²SCAN+rVV10 is usually too narrow, so it needn't be nearer the real one than the gap without."], "caution": "The crystal's structure or ground state is in some doubt; see the notes after the results.", "values": {"mean_charges_e": {"Rb": 0.87, "Tl": 0.72, "Zn": 0.99, "Br": -0.6}, "charges_of_unlike_sites_e": {"Br1": -0.59, "Br2": -0.64, "Br3": -0.57}, "mean_basin_volumes_Å3": {"Rb": 30.0, "Tl": 32.1, "Zn": 13.2, "Br": 39.4}}, "structure": {"cell": {"a": 10.654, "b": 14.321, "c": 9.207, "beta": 88.78}, "sites": [["Rb", "4e", 0, 0.1128, 0.25], ["Tl", "4e", 0, 0.5305, 0.25], ["Zn", "8f", 0.1847, 0.3438, 0.4665], ["Br", "8f", 0.0357, 0.341, 0.0513], ["Br", "8f", 0.2082, 0.0126, 0.5225], ["Br", "8f", 0.2167, 0.2646, 0.7057]], "relaxed_in": "r²SCAN+rVV10", "starting_structure": "a calculated one from the Alexandria database"}, "ground_state": {"method": "r²SCAN+rVV10", "program": "our DFT code", "energy_above_hull_meV_per_atom": 51, "magnetic_order": "none"}, "notes_on_the_results": {"notes": ["The basins leave out 7% of the cell, where the density is under 0.001 electrons per bohr³.", "The remaining notes are on the crystal's structure and ground state.", "The crystal's relaxation moved far from the starting structure."]}, "run_times": {"this_property": ["Our DFT code, r²SCAN+rVV10 single point with Bader charges (20 atoms, 60 k-points): 21 s on 16 vCPUs (Intel Xeon)."]}}